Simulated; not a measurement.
{"formula": "La3RuZn", "space_group": "P-1", "property": "relaxed structure and formation energy", "method": {"name": "r²SCAN", "program": "dft", "known_error": "On alloys and other crystals with few anions or none in our tests, it missed measured formation enthalpies by 0.05 eV per atom and volumes by 1.5% on average. Its competing phases and elements may have used any of our builds. Put on one zero, their energies agreed within 0.13 meV per atom in nine of ten, but about one magnetic run in fifty ended in another state."}, "notes": ["A learned potential took the relaxation's first steps, and DFT finished it. No distortion of lower symmetry was looked for, except any that an order of spins or orbitals brings, so the crystal may be unstable against one.", "The hull is built from a list of measured and predicted phases of these elements, in the same method. Most of those were relaxed by a learned potential and then loosely by DFT, which in a few left the potential's cell as it was.", "In our tests the cohesive energies of 22 transition metals missed by 0.4 eV per atom on average, and a compound carries its elements' errors in proportion.", "The states at the Fermi level are averaged over about 0.1 eV.", "A label such as La1 counts that element's sites, in the structure's order.", "The formation energy is relative to double hcp La, hcp Ru and hcp Zn.", "Our list of phases has no other structure of this formula, so none was compared."], "values": {"formation_energy_eV_per_atom": -0.282, "energy_above_hull_meV_per_atom": 47, "cohesive_energy_eV_per_atom": 4.19, "band_gap_eV": 0.0, "states_at_fermi_level_per_eV_per_atom": 0.74, "unenhanced_sommerfeld_coefficient_mJ_per_K2_per_mol_of_atoms": 1.74, "density_g_per_cm3": 6.83, "volume_Å3_per_atom": 28.36, "magnetic_order": "none", "dimensions_of_bonding": 3, "is_polar": false, "nearest_neighbours_Å": {"Zn–Zn": 2.66, "La–Ru": 2.72}, "neighbours": {"La1": "1 Ru at 2.72 Å, 3 Zn (1 at 3.24, 1 at 3.28 and 1 at 3.43 Å) and 7 La at 3.47 to 4.00 Å [1 more Ru at 3.66 Å]", "La2": "3 Ru (1 at 2.81, 1 at 2.89 and 1 at 3.06 Å), 2 Zn at 3.26 and 3.48 Å and 9 La at 3.66 to 4.02 Å", "La3": "2 Ru at 2.72 and 2.96 Å (93° apart), 3 Zn (1 at 3.44, 1 at 3.56 and 1 at 3.66 Å) and 9 La at 3.47 to 4.02 Å", "Ru": "6 La at 2.72 to 3.06 Å and 1 Ru at 2.98 Å", "Zn": "1 Zn at 2.66 Å and 8 La at 3.24 to 3.66 Å"}, "lowest_mixture_of_other_formulas": [{"formula": "La4Ru", "space_group": "I4_1/amd", "share_of_atoms": 0.438, "formation_energy_eV_per_atom": -0.244, "structure_is_from": "Alexandria"}, {"formula": "La5Ru3Zn2", "space_group": "I2_13", "share_of_atoms": 0.375, "formation_energy_eV_per_atom": -0.392, "structure_is_by_analogy": true}, {"formula": "LaZn2", "space_group": "Imma", "share_of_atoms": 0.188, "formation_energy_eV_per_atom": -0.4, "structure_is_from": "the Materials Project"}], "energy_above_that_mixture_meV_per_atom": 47}, "structure": {"cell": {"a": 5.808, "b": 6.777, "c": 8.707, "alpha": 99.93, "beta": 104.72, "gamma": 115.35}, "sites": [["La", "2i", 0.0493, 0.1874, 0.3346], ["La", "2i", 0.275, 0.8336, 0.1116], ["La", "2i", 0.3636, 0.4756, 0.7629], ["Ru", "2i", 0.2355, 0.1606, 0.9632], ["Zn", "2i", 0.3673, 0.7769, 0.4833]], "relaxed_in": "r²SCAN", "before_relaxation": {"source": "a calculated one from the Alexandria database", "space_group": "P-1", "cell": {"a": 5.844, "b": 6.733, "c": 8.668, "alpha": 99.53, "beta": 104.13, "gamma": 115.21}, "sites": [["La", "2i", 0.0519, 0.1869, 0.33], ["La", "2i", 0.2826, 0.8311, 0.1132], ["La", "2i", 0.3505, 0.4703, 0.7586], ["Ru", "2i", 0.2338, 0.167, 0.9657], ["Zn", "2i", 0.3635, 0.7724, 0.4853]]}}, "notes_on_the_results": {"notes": ["No lower state came from starting with parallel or opposed spins."]}, "run_times": {"relaxation_and_ground_state": ["The learned potential PET-MAD, first guess at the structure, which DFT may not use (10 atoms): 11 s on 4 vCPUs (AMD EPYC).", "r²SCAN single point (10 atoms, 48 k-points, spin-polarised): 57 s on 4 vCPUs (AMD EPYC).", "r²SCAN single point, 11 runs (10 atoms): from 9 s (120 k-points, light settings) to 35 s (120 k-points, spin-polarised, light settings) on 16 vCPUs (AMD EPYC), summing to 3.9 min.", "r²SCAN relaxation (10 atoms, 160 k-points, 8 steps): 29 s on 16 vCPUs (AMD EPYC).", "r²SCAN single point with band energies (10 atoms, 168 k-points, bands at 404 k-points): 32 s on 16 vCPUs (AMD EPYC).", "Together these used 83 vCPU-minutes."]}}